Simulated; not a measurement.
{"formula": "FrCu2F6", "space_group": "I4_1/amd", "property": "electric field gradients and quadrupole couplings", "method": {"name": "r²SCAN", "program": "dft", "known_error": "In our tests on 74 crystals, none a known magnet or with a U, 83 quadrupole couplings lay typically 10% from the measured ones, but small ones can be far off, and in four salts with nearly degenerate d orbitals Fe's Mössbauer splittings were mostly 1.6 to 3 times too large."}, "notes": ["The gradients are for atoms at rest. Vzz is the tensor's principal value of largest size. A coupling is the size of eQVzz/h, for the isotope's tabulated quadrupole moment Q (Stone, IAEA, INDC(NDS)-0833, 2021). A site's number counts its element's sites in the structure's order.", "We haven't compared a gradient at Fr with measurement, so the known error doesn't cover it.", "The values leave out spin–orbit coupling.", "The remaining notes are on the crystal's structure and ground state.", "Nearly all the compounds of Fr from which the hull is built are copies of like elements' compounds, so a missing competing phase is likelier than usual.", "Without a U, r²SCAN can turn an insulating oxide or halide with moments into a metal.", "r²SCAN can give a metal moments that are too large, or that the real one lacks, and can choose the wrong order."], "caution": "The crystal's structure or ground state is in some doubt; see the notes after the results.", "values": {"sites": {"Fr": {"Vzz_1e21_V_per_m2": -8.53, "asymmetry": 0.0}, "Cu": {"Vzz_1e21_V_per_m2": -15.5, "asymmetry": 0.05, "Vzz_axis": "towards a neighbouring F", "isotope": "63Cu", "quadrupole_coupling_size_MHz": 82.2, "highest_NQR_line_MHz": 41.1}, "F1": {"Vzz_1e21_V_per_m2": 15.5, "asymmetry": 0.26}, "F2": {"Vzz_1e21_V_per_m2": 15.5, "asymmetry": 0.26}}}, "structure": {"origin_choice": 2, "cell": {"a": 7.215, "c": 10.348}, "sites": [["Fr", "4a", 0, 0.75, 0.125], ["Cu", "8d", 0, 0, 0.5], ["F", "8e", 0, 0.25, 0.1866], ["F", "16g", 0.3086, 0.5586, 0.875]], "relaxed_in": "r²SCAN", "starting_structure": "a guess, made by putting other elements into another crystal's structure, with its cell estimated from like compounds, by learned potentials and a fit to DFT's volumes"}, "ground_state": {"method": "r²SCAN", "program": "dft", "energy_above_hull_meV_per_atom": 0, "magnetic_order": "antiferromagnetic"}, "notes_on_the_results": {"notes": ["Among the atoms of Cu, Vzz lies along 4 different directions.", "By Löwdin's projections, Cu's d orbitals hold 8.94 electrons, and dxy + dx²−y² − (dxz + dyz)/2 − dz² is −0.35, with z along the axis of Vzz. These counts move charge from anions to cations, so they compare only between sites with like neighbours, and to about 0.03 electron. A positive imbalance makes Vzz more positive, but uneven p orbitals, which aren't counted, often outweigh it.", "The gradients are those of the magnetic state, whose order, uneven filling of the orbitals or slight distortion can give a site a gradient or an asymmetry that the structure's symmetry forbids. Where it makes a site's atoms differ, the largest is given. Vzz runs from +14.3 to +15.5 at F2. An NQR line leaves out the hyperfine field of that order, which would split it.", "The remaining notes are on the crystal's structure and ground state.", "In its magnetic order, a distortion strains the crystal by up to 1.5% and shifts atoms by up to 0.03 Å, which is averaged out in the structure that is given."]}, "run_times": {"this_property": ["r²SCAN single point with electric field gradients (18 atoms, 5×5×5 k-mesh, spin-polarised): 35 s on 16 vCPUs (Intel Xeon).", "r²SCAN single point (18 atoms, 5×5×5 k-mesh, spin-polarised): 84 s on 16 vCPUs (Intel Xeon).", "Together these used 32 vCPU-minutes."]}}